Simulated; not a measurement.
{"formula": "Rb3K3HgF8", "space_group": "R-3m", "property": "effective masses", "method": {"name": "r²SCAN without spin–orbit coupling or phonons, as the bare bands' conductivity masses, averaged over each edge's carriers at 300 K", "program": "The DFT code and BoltzTraP2 26.3.1", "known_error": "We have no test on bands as narrow as its holes', whose masses depend strongly on the functional, and whose real carriers often hop as small polarons, while in our tests the electrons' masses of 12 semiconductors were 8% off HSE06's."}, "notes": ["A carrier's mass is the harmonic mean over directions.", "The distance to the next band is the least at one k-point, among the states within 0.1 eV of the edge.", "A density-of-states mass gives the effective density of states at 300 K, and can lie under the conductivity mass where a band isn't parabolic.", "Spin–orbit coupling on its heavy atoms can change the masses markedly.", "Values are capped at 50 mₑ. A heavier mass is only rough, and the interpolation's noise can make it far too light.", "Coordinates of k are in the reciprocal axes of the conventional cell.", "The remaining notes are on the crystal's structure and ground state.", "The gap of a halide in r²SCAN is typically 25 to 35% too narrow, by our tests."], "structure": {"cell": {"a": 7.605, "c": 19.161}, "sites": [["Rb", "9d", 0.5, 0, 0.5], ["K", "9e", 0.5, 0, 0], ["Hg", "3a", 0, 0, 0], ["F", "6c", 0, 0, 0.2552], ["F", "18h", 0.1465, 0.8535, 0.0684]], "relaxed_in": "r²SCAN", "starting_structure": "a calculated one from the Alexandria database"}, "values": {"electron_mass_mₑ": 0.93, "electron_masses_by_direction_mₑ": {"in the ab plane": 0.94, "along c": 0.92}, "electron_density_of_states_mass_mₑ": 0.9, "effective_density_of_conduction_states_at_300_K_per_cm3": 2.1e+19, "conduction_bottom_at": "Γ", "distance_to_the_next_conduction_band_eV": 2.64, "hole_mass_mₑ": "over 50", "hole_masses_by_direction_mₑ": {"in the ab plane": "over 50", "along c": "over 50"}, "hole_density_of_states_mass_mₑ": 33, "effective_density_of_valence_states_at_300_K_per_cm3": 4.7e+21, "valence_top_at": "zone-boundary point k = (0, 0.5, 1)", "distance_to_the_next_valence_band_eV": 0.0}, "ground_state": {"method": "r²SCAN", "program": "dft", "energy_above_hull_meV_per_atom": 14, "magnetic_order": "none"}, "notes_on_the_results": {"notes": ["Holes, whose edge lies at the zone-boundary point k = (0, 0.5, 1): 65 mₑ in the ab plane and 160 along c, with a harmonic mean of 81. Their density-of-states mass, with all bands and valleys, is 32.8 mₑ. At the edge's own wavevector, the next band lies 0.07 eV lower. Among the states within 0.1 eV of the edge, that vertical distance falls to zero.", "The interpolation failed our checks on a uniform k-mesh of 216 points, so these masses are from one of 448, with any finer points near the band edges."]}, "run_times": {"this_property": ["r²SCAN single point with band energies, 2 runs (15 atoms, 3×3×3 k-mesh): 16 s (bands at 32 k-points) and 22 s (bands at 34 k-points) on 4 vCPUs (Intel Xeon).", "r²SCAN single point with band energies, 8 runs (15 atoms, 3×3×3 k-mesh): from 5 s (bands at 55 k-points) to 22 s (bands at 320 k-points) on 16 vCPUs, summing to 1.7 min.", "BoltzTraP2, band interpolation and Boltzmann transport, 2 runs (15 atoms, 3 bands): 3 s (100 irreducible k-points) and 4 s (283 irreducible k-points) on 4 vCPUs (Intel Xeon).", "Together these used 30 vCPU-minutes."]}}